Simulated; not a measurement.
{"formula": "BaSm2Ti4O12", "space_group": "Pm", "property": "the electronic and static permittivities, Born charges and optical vibrations at Γ", "method": {"name": "the dielectric response, starting from the crystal as relaxed in LDA", "program": "Our DFT code and perhaps", "run_in": "LDA", "as_run": ["Our DFT code calculated the response to a field by perturbation theory in LDA, for the relaxed crystal."], "by_quantity": ["birefringence: LDA, of the electrons alone, at long wavelengths; in size", "refractive index: LDA, of the electrons alone, at long wavelengths"], "in_general": "Perturbation theory gives the electronic permittivity and, except in most magnets, the Born charges. Where it can't take the ground state's functional, another stands in. Harmonic vibrations give the ions' part. Against measurements, r²SCAN's electronic permittivity was typically 5% off (HSE06's 2%), at worst 31% high or 66% low, and the top frequency 3%. Across 120 crystals, r²SCAN's static permittivity was typically 4% off below 20, and 21% above. Our DFT code gives the electrons' response and force constants. A repeat uses VASP. Our own scripts take slopes where runs give only forces or Berry phases, impose symmetry and sum rules, find the modes, and apply Gonze and Lee's formulas.", "caveats": ["The real crystal is orthorhombic, with some Ba and some vacancies on the Sm sites at random. This is an ordered model of it.", "Our PAW files hold the 4f electrons of Sm in the core, as those of a trivalent ion, so its 4f moments and levels are left out unless a method treats that shell by name."]}, "structure": {"cell": {"a": 12.037, "b": 7.52, "c": 22.037, "beta": 90.33}, "sites": [["Ba", "1a", 0.0006, 0, -0.0016], ["Ba", "1a", 0.1053, 0, 0.2679], ["Ba", "1a", 0.2973, 0, 0.6434], ["Ba", "1a", 0.6166, 0, 0.1519], ["Ba", "1a", 0.8013, 0, 0.7598], ["Ba", "1b", 0.1174, 0.5, 0.2537], ["Ba", "1b", 0.3014, 0.5, 0.6324], ["Ba", "1b", 0.6005, 0.5, 0.1356], ["Ba", "1b", 0.7967, 0.5, 0.7487], ["Sm", "1a", 0.1134, 0, 0.8253], ["Sm", "1a", 0.2024, 0, 0.4538], ["Sm", "1a", 0.3024, 0, 0.0724], ["Sm", "1a", 0.4018, 0, 0.9052], ["Sm", "1a", 0.5112, 0, 0.4043], ["Sm", "1a", 0.5975, 0, 0.5691], ["Sm", "1a", 0.7086, 0, 0.956], ["Sm", "1a", 0.7887, 0, 0.3236], ["Sm", "1a", 0.8993, 0, 0.4988], ["Sm", "1b", 0.0097, 0.5, 0.9945], ["Sm", "1b", 0.0981, 0.5, 0.8259], ["Sm", "1b", 0.2095, 0.5, 0.4406], ["Sm", "1b", 0.2899, 0.5, 0.0743], ["Sm", "1b", 0.4064, 0.5, 0.8947], ["Sm", "1b", 0.6105, 0.5, 0.5704], ["Sm", "1b", 0.7059, 0.5, 0.9423], ["Sm", "1b", 0.7984, 0.5, 0.3256], ["Sm", "1b", 0.8986, 0.5, 0.4898], ["Ti", "2c", 0.0025, 0.2496, 0.3843], ["Ti", "2c", 0.0383, 0.2493, 0.7093], ["Ti", "2c", 0.0866, 0.2512, 0.1161], ["Ti", "2c", 0.1024, 0.2542, 0.5549], ["Ti", "2c", 0.2053, 0.2494, 0.946], ["Ti", "2c", 0.3088, 0.2489, 0.3418], ["Ti", "2c", 0.3162, 0.2461, 0.7834], ["Ti", "2c", 0.3649, 0.2488, 0.1883], ["Ti", "2c", 0.4024, 0.2553, 0.5115], ["Ti", "2c", 0.5052, 0.2514, 0.0124], ["Ti", "2c", 0.5383, 0.25, 0.685], ["Ti", "2c", 0.5833, 0.2534, 0.2873], ["Ti", "2c", 0.6031, 0.2444, 0.8396], ["Ti", "2c", 0.6952, 0.2599, 0.4486], ["Ti", "2c", 0.8033, 0.2556, 0.0599], ["Ti", "2c", 0.8162, 0.2542, 0.6104], ["Ti", "2c", 0.866, 0.2517, 0.2135], ["Ti", "2c", 0.9013, 0.2503, 0.8813], ["O", "1a", 0.031, 0, 0.3993], ["O", "1a", 0.0381, 0, 0.7282], ["O", "1a", 0.1041, 0, 0.0973], ["O", "1a", 0.0755, 0, 0.5383], ["O", "1a", 0.2293, 0, 0.9697], ["O", "1a", 0.2677, 0, 0.3502], ["O", "1a", 0.2919, 0, 0.7704], ["O", "1a", 0.3916, 0, 0.1679], ["O", "1a", 0.4365, 0, 0.5019], ["O", "1a", 0.461, 0, 1.0066], ["O", "1a", 0.5155, 0, 0.6722], ["O", "1a", 0.6155, 0, 0.2732], ["O", "1a", 0.6393, 0, 0.8441], ["O", "1a", 0.683, 0, 0.4715], ["O", "1a", 0.815, 0, 0.0516], ["O", "1a", 0.8004, 0, 0.588], ["O", "1a", 0.86, 0, 0.2231], ["O", "1a", 0.8708, 0, 0.8878], ["O", "1b", 0.0177, 0.5, 0.7234], ["O", "1b", 0.1149, 0.5, 0.1241], ["O", "1b", 0.1344, 0.5, 0.5527], ["O", "1b", 0.1893, 0.5, 0.9236], ["O", "1b", 0.3143, 0.5, 0.3473], ["O", "1b", 0.3018, 0.5, 0.8074], ["O", "1b", 0.3605, 0.5, 0.1735], ["O", "1b", 0.3642, 0.5, 0.5112], ["O", "1b", 0.5357, 0.5, -0.0036], ["O", "1b", 0.5399, 0.5, 0.6687], ["O", "1b", 0.6019, 0.5, 0.3027], ["O", "1b", 0.5801, 0.5, 0.8563], ["O", "1b", 0.7307, 0.5, 0.4264], ["O", "1b", 0.7667, 0.5, 0.0481], ["O", "1b", 0.7897, 0.5, 0.6247], ["O", "1b", 0.8941, 0.5, 0.2303], ["O", "1b", 0.9392, 0.5, 0.8949], ["O", "1b", 0.9596, 0.5, 0.3889], ["O", "2c", 0.0221, 0.2301, 0.1894], ["O", "2c", 0.0554, 0.2153, 0.9138], ["O", "2c", 0.0731, 0.2875, 0.4673], ["O", "2c", 0.123, 0.244, 0.6419], ["O", "2c", 0.1445, 0.2949, 0.3555], ["O", "2c", 0.155, 0.3042, 0.0248], ["O", "2c", 0.159, 0.2675, 0.7669], ["O", "2c", 0.2452, 0.2353, 0.1304], ["O", "2c", 0.2536, 0.1847, 0.8679], ["O", "2c", 0.2537, 0.1951, 0.5406], ["O", "2c", 0.2787, 0.2403, 0.2544], ["O", "2c", 0.3248, 0.2342, 0.4305], ["O", "2c", 0.3602, 0.2912, 0.9672], ["O", "2c", 0.3847, 0.2736, 0.7104], ["O", "2c", 0.438, 0.2775, 0.0854], ["O", "2c", 0.4462, 0.2263, 0.8337], ["O", "2c", 0.4564, 0.1994, 0.3312], ["O", "2c", 0.4606, 0.2556, 0.5895], ["O", "2c", 0.5182, 0.27, 0.2108], ["O", "2c", 0.5492, 0.2883, 0.4779], ["O", "2c", 0.5762, 0.2142, 0.9286], ["O", "2c", 0.6239, 0.2527, 0.754], ["O", "2c", 0.6472, 0.2026, 0.0415], ["O", "2c", 0.6564, 0.1914, 0.3699], ["O", "2c", 0.6592, 0.2305, 0.63], ["O", "2c", 0.7428, 0.2677, 0.2653], ["O", "2c", 0.7484, 0.3138, 0.5276], ["O", "2c", 0.7556, 0.3068, 0.8559], ["O", "2c", 0.7801, 0.2632, 0.1442], ["O", "2c", 0.8326, 0.2654, 0.9679], ["O", "2c", 0.8565, 0.2112, 0.4277], ["O", "2c", 0.8853, 0.2278, 0.6844], ["O", "2c", 0.9356, 0.2246, 0.3095], ["O", "2c", 0.9435, 0.2745, 0.5615], ["O", "2c", 0.9584, 0.2905, 0.0669], ["O", "2c", 0.9577, 0.2481, 0.805]], "relaxed_in": "LDA", "starting_structure": "a guess, made by putting Sm into the structure of BaNd2Ti4O12 from the Crystallography Open Database"}, "values": {"electronic_permittivity": 6.17, "static_permittivity": null, "refractive_index": 2.483, "birefringence": 0.07, "lowest_optical_vibration_at_Γ_in_cm⁻¹": null, "highest_vibration_at_Γ_without_the_longitudinal_shift_in_cm⁻¹": null, "highest_vibration_at_Γ_with_the_longitudinal_shift_in_cm⁻¹": null}, "notes_on_the_results": {"notes": ["Our DFT code calculated the response to a field by perturbation theory in LDA, for the relaxed crystal.", "Electronic permittivity ε∞, with the ions held: 6.31 along b, and from 5.96 to 6.23 in the plane of a and c, with a mean of 6.17. Well below the gap and above the vibrations, the mean gives a refractive index of 2.483, and the birefringence is 0.070.", "Born charges in e, as means over directions, with their range over an element's sites: Ba +2.75 to +2.99, Sm +3.85 to +4.17, Ti +6.00 to +6.82, O −3.26 to −2.78.", "The run for the vibrations at Γ was stopped at our time limit, so neither they nor the static permittivity are given."]}, "run_times": {"this_calculation": ["Our DFT code, LDA DFPT Γ-point phonons, permittivity and Born charges with their ground state, unfinished (171 atoms, 8 k-points): 15 h on 32 vCPUs (AMD EPYC).", "Our DFT code, LDA DFPT permittivity and Born charges with their ground state (171 atoms, 8 k-points, 48-point k-mesh for the field's response in a reduced basis): 46 min on 32 vCPUs (AMD EPYC).", "Together these used 505 vCPU-hours."]}}